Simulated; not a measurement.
{"formula": "Zn2FeV3O11", "space_group": "P-1", "property": "orbital make-up of the electronic states", "method": {"name": "r²SCAN+U (U = 2.5 eV on Fe and 1 eV on V), with Löwdin's projections of the states", "program": "our DFT code", "known_error": "In our tests on eleven compounds of Cr to Ni, VASP's U, which acts on other orbitals than our DFT code's, gave the d states 1 to 9 points more of the valence edge, in one made the lowest empty state another band's, and moved the d states' centre up by up to 0.4 eV and the anion's p down by up to 0.6 in the five where those were compared, while another choice of orbitals often changes a share by 10 to 60% of itself."}, "notes": ["Our DFT code projects the states on free atoms' orbitals, made orthogonal by Löwdin's method, and our own script averages over energy, so counts and shares are approximate.", "A shell's centre is the mean energy of the middle 80% of its filled states, over all its element's atoms, and its marks are the means around their 10% and 90% points. Its count includes its share of the bonds, so a formally empty shell has one too.", "What a shell has below the lowest energy that is counted, as in the 2s bands of N, O and F, is left out, so its count can be short.", "In our tests against measurement (in arXiv:1505.05245 and arXiv:2007.11150), r²SCAN put the d states of Zn and Cd 1.6 to 3.2 eV too high.", "Energies are from the valence-band top, and states are counted down to −12 eV, or −17 for Zn 3d. A shell may have gaps between its marks, so its centre is a mean and needn't be a level. Weight in a distant band can pull a mark far out, and the centre too.", "The U lowers the filled states of the shell that it acts on and raises the empty ones, so these figures depend on its size.", "The shares of the highest filled and the lowest empty state are means over any states that are degenerate with them. Those within 0.3 eV can differ, since a flatter band nearby can outweigh that state.", "The rest of the states lies in shells that aren't named, such as most elements' outer s, or in no orbital, as between the atoms. Most metals' empty p shells aren't projected on, so their neighbours' counts and shares take in part of that weight.", "The remaining notes are on the crystal's structure and ground state.", "In our tests on oxides, the gap in r²SCAN with a U missed measured ones by 0.5 eV on average, and was about as often too wide as too narrow.", "r²SCAN+U can choose the wrong magnetic order, or give one to a crystal that really has none."], "structure": {"cell": {"a": 6.5, "b": 6.819, "c": 9.881, "alpha": 97.74, "beta": 102.25, "gamma": 100.97}, "sites": [["Zn", "2i", 0.1767, 0.3784, 0.3355], ["Zn", "2i", 0.2137, 0.9932, 0.7182], ["Fe", "2i", 0.3062, 0.3231, 0.9967], ["V", "2i", 0.2492, 0.8242, 0.0243], ["V", "2i", 0.3034, 0.9257, 0.384], ["V", "2i", 0.3243, 0.5132, 0.7089], ["O", "2i", 0.0135, 0.2826, 1.0069], ["O", "2i", 0.1107, 0.0647, 0.3493], ["O", "2i", 0.152, 0.6802, 0.7199], ["O", "2i", 0.1916, 0.6846, 0.356], ["O", "2i", 0.2548, 0.2995, 0.783], ["O", "2i", 0.287, 0.0268, 0.936], ["O", "2i", 0.3038, 0.4291, 0.5423], ["O", "2i", 0.3509, 0.9239, 0.1945], ["O", "2i", 0.3749, 0.6234, 0.9862], ["O", "2i", 0.3861, 0.9908, 0.5776], ["O", "2i", 0.3958, 0.3735, 0.2153]], "relaxed_in": "r²SCAN+U (U = 2.5 eV on Fe and 1 eV on V)", "starting_structure": "a calculated one from the Materials Project"}, "values": {"filled_shells": {"Zn 3d": {"electrons_per_atom": 9.9, "centre_eV": -4.12, "lower_mark_eV": -5.0, "upper_mark_eV": -1.9}, "Fe 3d": {"electrons_per_atom": 5.6, "centre_eV": -5.76, "lower_mark_eV": -6.8, "upper_mark_eV": -1.9}, "V 3d": {"electrons_per_atom": 2.9, "centre_eV": -3.34, "lower_mark_eV": -5.1, "upper_mark_eV": -1.5}, "O 2p": {"electrons_per_atom": 4.9, "centre_eV": -2.55, "lower_mark_eV": -5.0, "upper_mark_eV": -0.6}}, "shares_within_0.3_eV_of_the_valence_band_top_percent": {"O 2p": 83, "Zn 3d": 9, "Fe 3d": 4, "V 3d": 2, "the rest": 2}, "shares_within_0.3_eV_of_the_conduction_band_bottom_percent": {"Fe 3d": 68, "V 3d": 22, "O 2p": 7, "the rest": 2}, "shares_of_the_highest_filled_state_percent": {"O 2p": 83, "Zn 3d": 8, "Fe 3d": 4, "V 3d": 3, "the rest": 2}, "shares_of_the_lowest_empty_state_percent": {"Fe 3d": 65, "V 3d": 26, "O 2p": 7, "the rest": 2}}, "ground_state": {"method": "r²SCAN+U", "program": "our DFT code", "energy_above_hull_meV_per_atom": 4, "magnetic_order": "antiferromagnetic"}, "run_times": {"this_property": ["Our DFT code, r²SCAN+U single point with density of states (68 atoms, 36 k-points, 270-point k-mesh for the density of states, spin-polarised): 19 min on 16 vCPUs (AMD EPYC)."]}}